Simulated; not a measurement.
{"formula": "LiCaMnH8", "space_group": "I-4", "property": "orbital make-up of the electronic states", "method": {"name": "r²SCAN, with Löwdin's projections of the states", "program": "our DFT code", "known_error": "In our tests on 61 crystals, our DFT code and VASP agreed within 0.05 eV on a centre and 1 point on a share nine times in ten, but another choice of orbitals often changes a share by 10 to 60% of itself, and typically moves a centre by 0.1 eV, or by 0.3 for an early metal's d and 0.7 for a metal's p."}, "notes": ["Our DFT code projects the states on free atoms' orbitals, made orthogonal by Löwdin's method, and our own script averages over energy, so counts and shares are approximate.", "A shell's centre is the mean energy of the middle 80% of its filled states, over all its element's atoms, and its marks are the means around their 10% and 90% points. Its count includes its share of the bonds, so a formally empty shell has one too.", "Energies are from the valence-band top, and states are counted down to −12 eV. A shell may have gaps between its marks, so its centre is a mean and needn't be a level. Weight in a distant band can pull a mark far out, and the centre too.", "The shares of the highest filled and the lowest empty state are means over any states that are degenerate with them. Those within 0.3 eV can differ, since a flatter band nearby can outweigh that state.", "The rest of the states lies in shells that aren't named, such as most elements' outer s, or in no orbital, as between the atoms. Most metals' empty p shells aren't projected on, so their neighbours' counts and shares take in part of that weight.", "The empty d shell of Ca is projected on for the shares, and not for the counts.", "The d shell of Ca is wide enough to take in part of the neighbours' states, so its weight in the filled states can be too high.", "The remaining notes are on the crystal's structure and ground state.", "The gap in r²SCAN is typically 20 to 30% too narrow, by our tests."], "structure": {"cell": {"a": 5.135, "c": 6.954}, "sites": [["Li", "2a", 0, 0, 0], ["Ca", "2b", 0, 0, 0.5], ["Mn", "2c", 0, 0.5, 0.25], ["H", "8g", 0.0976, 0.3697, 0.0659], ["H", "8g", 0.2031, 0.7238, 0.2034]], "relaxed_in": "r²SCAN", "starting_structure": "a calculated one, made by putting other elements into a structure from the Materials Project or the Crystallography Open Database and relaxing it with the learned potential PET-OMat"}, "values": {"filled_shells": {"Mn 3d": {"electrons_per_atom": 6.3, "centre_eV": -2.1, "lower_mark_eV": -3.8, "upper_mark_eV": -0.1}, "H 1s": {"electrons_per_atom": 1.3, "centre_eV": -3.99, "lower_mark_eV": -6.9, "upper_mark_eV": -2.4}}, "shares_within_0.3_eV_of_the_valence_band_top_percent": {"Mn 3d": 91, "Ca 3d": 4, "H 1s": 1, "the rest": 5}, "shares_within_0.3_eV_of_the_conduction_band_bottom_percent": {"Mn 3d": 48, "Ca 3d": 26, "H 1s": 20, "the rest": 6}, "shares_of_the_highest_filled_state_percent": {"Mn 3d": 94, "Ca 3d": 3, "H 1s": 1, "the rest": 2}, "shares_of_the_lowest_empty_state_percent": {"Mn 3d": 51, "Ca 3d": 24, "H 1s": 19, "the rest": 6}}, "ground_state": {"method": "r²SCAN", "program": "our DFT code", "energy_above_hull_meV_per_atom": 20, "magnetic_order": "none"}, "run_times": {"this_property": ["Our DFT code, r²SCAN single point with density of states, 2 runs (11 atoms, 7×7×7 k-mesh, 15×15×15 k-mesh for the density of states): 12 to 20 s each on 16 vCPUs (Intel Xeon).", "Of these, the runs added for the analysis of the shells (methods run: r²SCAN) used 3.2 vCPU-minutes.", "Of these, the runs added for the analysis of the band edges (methods run: r²SCAN) used 5.3 vCPU-minutes.", "A calculation may also rest on runs that weren't added for it."]}}